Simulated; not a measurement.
{"formula": "Cs5InBr6", "space_group": "C2/m", "property": "relaxed structure and formation energy", "method": {"name": "r²SCAN+rVV10", "program": "dft"}, "notes": ["A learned potential took the relaxation's first steps, and DFT finished it. No distortion of lower symmetry was looked for, except any that an order of spins or orbitals brings, so the crystal may be unstable against one.", "The hull is built from a list of measured and predicted phases of these elements, in the same method. Most of those were relaxed by a learned potential and then loosely by DFT, which in a few left the potential's cell as it was.", "A label such as Cs1 counts that element's sites, in the structure's order.", "The formation energy is relative to bcc Cs, fcc In and solid Br₂.", "Our list of phases has no other structure of this formula, so none was compared.", "The gap of a halide in r²SCAN+rVV10 is typically 25 to 35% too narrow, by our tests."], "values": {"formation_energy_eV_per_atom": -1.784, "energy_above_hull_meV_per_atom": 62, "cohesive_energy_eV_per_atom": 3.07, "band_gap_eV": 3.99, "gap_is_direct": true, "least_direct_gap_eV": 3.99, "density_g_per_cm3": 3.88, "volume_Å3_per_atom": 44.88, "magnetic_order": "none", "dimensions_of_bonding": 3, "is_polar": false, "nearest_neighbours_Å": {"In–Br": 3.38, "Cs–Br": 3.55}, "neighbours": {"Cs1": "6 Br (4 at 3.55 and 2 at 3.71 Å) [CsBr₆ octahedron, angles 85 to 95°]", "Cs2": "6 Br (2 at 3.55, 2 at 3.57 and 2 at 3.68 Å) [CsBr₆ octahedron, angles 84 to 93°]", "Cs3": "6 Br (4 at 3.57 and 2 at 3.58 Å) [CsBr₆ octahedron, angles 84 to 93°]", "In": "6 Br (4 at 3.38 and 2 at 3.40 Å) [InBr₆ octahedron]", "Br1": "1 In at 3.40 Å and 5 Cs (4 at 3.57 and 1 at 3.71 Å)", "Br2": "1 In at 3.38 Å and 5 Cs at 3.55 to 3.68 Å"}, "lowest_mixture_of_other_formulas": [{"formula": "CsBr", "space_group": "Pm-3m", "share_of_atoms": 0.667, "formation_energy_eV_per_atom": -2.06, "structure_is_from": "the Materials Project"}, {"formula": "Cs3InBr6", "space_group": "P4_2/m", "share_of_atoms": 0.278, "formation_energy_eV_per_atom": -1.702, "structure_is_by_analogy": true}, {"formula": "In", "share_of_atoms": 0.056}], "energy_above_that_mixture_meV_per_atom": 62}, "structure": {"cell": {"a": 8.708, "b": 15.078, "c": 8.704, "beta": 109.54}, "sites": [["Cs", "2a", 0, 0, 0], ["Cs", "4g", 0, 0.3294, 0], ["Cs", "4h", 0, 0.1654, 0.5], ["In", "2d", 0, 0.5, 0.5], ["Br", "4i", 0.2652, 0, 0.7438], ["Br", "8j", 0.2378, 0.3414, 0.7392]], "relaxed_in": "r²SCAN+rVV10", "before_relaxation": {"source": "a calculated one from the Alexandria database", "space_group": "C2/m", "cell": {"a": 8.907, "b": 15.431, "c": 8.899, "beta": 109.52}, "sites": [["Cs", "2a", 0, 0, 0], ["Cs", "4g", 0, 0.3322, 0], ["Cs", "4h", 0, 0.1667, 0.5], ["In", "2d", 0, 0.5, 0.5], ["Br", "4i", 0.2631, 0, 0.7402], ["Br", "8j", 0.2396, 0.341, 0.7416]]}}, "notes_on_the_results": {"notes": ["The relaxed crystal is itself among the listed phases, one from Alexandria.", "No moments survive from a start with parallel spins.", "The band gap is direct, at the zone-boundary point k = (0, 0, 0.5). Here k is in the reciprocal axes of the conventional cell."], "on_the_method": {"known_error": "On compounds with a large volume per atom in our tests, it missed measured formation enthalpies by 0.06 eV per atom and volumes by 1.7% on average. Its competing phases and elements may have used any of our builds. Put on one zero, their energies agreed within 0.13 meV per atom in nine of ten, but about one magnetic run in fifty ended in another state."}}, "run_times": {"relaxation_and_ground_state": ["The learned potential PET-MAD, first guess at the structure, which DFT may not use (12 atoms): 14 s on 4 vCPUs (AMD EPYC).", "r²SCAN+rVV10 single point (12 atoms, 3×3×3 k-mesh, spin-polarised): 8 s on 16 vCPUs (Intel Xeon).", "r²SCAN+rVV10 relaxation, 2 runs (12 atoms): 10 s (80 k-points, 2 steps) and 12 s (3×3×3 k-mesh, 6 steps) on 16 vCPUs (Intel Xeon).", "r²SCAN+rVV10 single point with band energies, 3 runs (12 atoms, 3×3×3 k-mesh): from 7 s (bands at 17 k-points) to 13 s (bands at 77 k-points) on 16 vCPUs (Intel Xeon), summing to 31 s.", "Together these used 17 vCPU-minutes."]}}